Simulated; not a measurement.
{"formula": "WTe2", "space_group": "R3m", "property": "second-order optical susceptibility", "method": {"name": "r²SCAN perturbation theory to third order, for the electrons at low frequency with the ions held, on the structure from r²SCAN+rVV10", "program": "The DFT code, with our own scripts for the figures over directions", "known_error": "In our tests on CdTe, ZnGeP₂, GaAs and ZnO, whose gaps in r²SCAN are under 1.5 eV, the largest entries were 1.2, 1.2, 1.35 and 3.2 times those measured with infrared light (ZnO's by Zu et al., arXiv:2304.14532), and a smaller entry was far rougher."}, "notes": ["The response has local fields but no excitons, and keeps r²SCAN's own gap, which is about 1.3 eV on its k-mesh, though a mesh can miss the band edges.", "d is half of χ⁽²⁾, in Voigt's notation with x along a and z along c. Symmetry, and Kleinman's at low frequency, gives the entries that aren't listed, and all change sign in the inverted crystal.", "A powder's d is Kurtz and Perry's root mean square over orientations, which ignores phase matching. The largest d is a size, without its sign.", "The values leave out spin–orbit coupling.", "The remaining notes are on the crystal's structure and ground state.", "Without spin–orbit coupling, a narrow gap in r²SCAN+rVV10 of a compound of Sb, Te, Hg or Tl can be too wide as well as too narrow.", "With spin–orbit coupling a gap in r²SCAN+rVV10 is usually too narrow, so it needn't be nearer the real one than the gap without."], "caution": "The crystal's structure or ground state is in some doubt; see the notes after the results.", "structure": {"cell": {"a": 3.543, "c": 21.452}, "sites": [["W", "3a", 0, 0, 0], ["Te", "3a", 0, 0, 0.2496], ["Te", "3a", 0, 0, 0.4172]], "relaxed_in": "r²SCAN+rVV10", "starting_structure": "a calculated one from the Open Quantum Materials Database"}, "values": {"powder_d_pm_per_V": 24.6, "largest_d_with_pump_and_harmonic_polarised_alike_pm_per_V": 29.9, "light_polarised_for_that_d": "at θ = 77° from z and φ = −30° from x", "d_pm_per_V": {"d33": -29.7, "d22": -28.1, "d31": -5.59}, "refractive_indices_for_light_polarised": {"across c": 4.192, "along c": 2.805}, "miller_ratio_pm_per_V": 0.01}, "ground_state": {"method": "r²SCAN+rVV10", "program": "dft", "energy_above_hull_meV_per_atom": 35, "magnetic_order": "none"}, "notes_on_the_results": {"notes": ["Miller's ratio is the powder's d over the cube of the mean linear susceptibility. The run bounds its own numerical error at 0.12 pm/V in an entry of d.", "The remaining notes are on the crystal's structure and ground state.", "The crystal lies 35 meV per atom above another structure of this formula, one from the Materials Project in space group Pmn2_1."]}, "run_times": {"this_property": ["r²SCAN DFPT Raman tensors and χ⁽²⁾ with their ground state (3 atoms, 7×7×7 k-mesh, 12×12×12 k-mesh for the density and further k-points of its own for the field's response): 53 s on 16 vCPUs (AMD EPYC)."]}}